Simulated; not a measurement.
{"step": "H2* + Br* → HBr* + H*", "face": "C49-TiSi₂(021)", "about": "Part of a network of reactions for the thermal atomic layer deposition of TiSi2 on itself. The slab was cut from the crystal at rev-vdW-DF2's lattice (a = 3.537, b = 13.585, c = 3.572 Å), and is 8.6 Å thick, with its lowest 56% of atoms held and Si outermost. In rev-vdW-DF2 it had the lowest surface energy, by only 0.1%, of 34 endings of 9 low-index faces that aren't polar, each in its smallest cell, at chemical potentials midway between those of the film's equilibria with its two neighbouring solids. In rev-vdW-DF2's tests of this slab with Cl, CO and an adatom, a finer k-mesh than the energies' moved an energy of adsorption by up to 0.010 eV (0.7%), a wider cell (where the site was the same) by 0.01 eV (0.8%), and more held layers by 0.04 eV (3.3%), where the percentages are of those energies' mean size. By rev-vdW-DF2's static energies this ending would take up more Si even at the film's Si-poor limit, so a lone fragment here binds to a face that would probably be partly covered. The solid TiSi2 of a cycle's reactions is the usual form, against which this one's static energy is -0.015 eV an atom in rev-vdW-DF2. The film is taken to be this form of the crystal, though it may grow in another, or be amorphous.", "method": "Plane-wave PAW DFT in our DFT code. rev-vdW-DF2 made the structures and vibrations, from starts that learned potentials proposed, and r²SCAN+rVV10, optB88-vdW and RPBE are single points on those structures. optB88-vdW is close kin to rev-vdW-DF2, so their agreement shows little, and RPBE has no dispersion, so it binds large fragments too weakly. A star marks what is adsorbed. Each fragment is alone in its cell on a clean face, where a film that grows is crowded and rough. Energies are electronic, with no zero-point energy unless they say so. The slab is Ti30Si60, with its lowest 50 atoms held, in a cell of 1.36 nm² by 27.5 Å, with a dipole correction. Its k-mesh is 2×2 shifted for structures and 3×3 for energies, which are extrapolated from a Gaussian smearing of 0.2 eV. Each energy had a search for lower electronic states. rev-vdW-DF2's also tested for a magnet, and the other methods have spin only where it found one. Wavenumbers are with the slab held still, so by the reduced mass the stretch of a bond to one of its atoms is too low, by up to about half where that atom is much the lighter. Reactants and products are each at their lowest found, and apart, from runs that aren't among those timed here. For a metal complex that any cycle doses, a whole silane, H2, O2, O3 and N2O, that is only among the forms in which it lands from the gas. Atoms count as bonded within 1.22 times the sum of their covalent radii plus 0.1 Å, and hollows of different stacking aren't told apart.", "search": "The learned potential PET-MAD began 18 scans and 40 guesses with the bonds half made, and refined the lowest, which it also tried at 24 other places. Another learned potential climbed from 32 copies of the lowest tops. DFT tried 4 of the lowest paths, and a lower one may exist. Moves between sites and conformers are taken to be faster than the step. One calculator jumped between all these structures, which is the likely cause of any warning on its trajectory's energy.", "known_errors": ["Against 15 barriers of small molecules on Ru, Rh, Ir and NiAl, derived from measurements (three are those of functionals that match molecular beams, one of them RPBE), the mean absolute error was 0.41 eV (46% of the mean size) in rev-vdW-DF2, 0.50 (55%) in r²SCAN+rVV10, 0.35 (39%) in optB88-vdW and 0.16 (18%) in RPBE. On average rev-vdW-DF2 put the 7 from the gas 0.56 eV (77%) too low, the 5 splittings on the surface 0.29 eV (31%) too low and the 3 recombinations 0.28 eV (22%) too high. In rev-vdW-DF2, 29 differences between them of over 0.2 eV (0.87 on average) were 58% off, and 86% had the right sign. So rev-vdW-DF2 missed our pass mark (0.2 eV and 25%, with differences under 50% off and 85% right in sign). RPBE met it. Trends between faces are barely tested. No measured case had a halogen, a precursor or a large ligand, or was on Mo or a silicide.", "A random 162 steps were searched again on PET-MAD alone, about three times as hard and from another seed. In rev-vdW-DF2 its top was over 0.1 eV lower (about 14% of a typical barrier) in 24, and that much higher in 11. Only 10 of the lower ones were converged saddles that lead to the products, and those were at most 0.5 eV lower.", "As a test of the program alone, VASP made r²SCAN+rVV10 single points on the same structures for 1099 steps of smaller fragments without spin. Its barriers differed from our DFT code's by a mean 0.004 eV (0.6% of their mean size), and by at most 0.03."], "outcome": "The top is a saddle that was converged on DFT's forces, with a negative curvature along its mode. DFT relaxations from its two sides gave the structures before and after it. Those could stop at 0.05 eV/Å, so either may be a shelf and no true minimum.", "top_above_the_reactants_eV": {"rev-vdW-DF2": 1.41, "r²SCAN+rVV10": 1.47, "optB88-vdW": 1.44, "RPBE": 1.48, "range": "0.07 eV, 5% of their mean size (0.06 eV without RPBE)"}, "reaction_energy_eV": {"rev-vdW-DF2": 0.98, "r²SCAN+rVV10": 0.97, "optB88-vdW": 0.99, "RPBE": 0.85, "range": "0.14 eV, 15% of their mean size (0.02 eV without RPBE)", "signs": "agree"}, "rates": {"about": "By transition-state theory, at kT/h over the highest in free energy of the top and the two sides, with no tunnelling, diffusion or count of equivalent paths. Where two fragments meet, a constant is per site, and is to be multiplied by both coverages. The adsorbate's atoms vibrate harmonically on a rigid slab, with imaginary modes and those under 50 cm⁻¹ raised to that, which understates the entropy of what is loosely bound.", "°C": [200, 300, 400], "forward": {"rev-vdW-DF2_zero_point_change_to_the_top_eV": 0.02, "rev-vdW-DF2_prefactor_over_the_top_at_300_°C_per_s": "1.3e+10", "log10_rate_constant_per_s": {"rev-vdW-DF2": [-5.0, -2.5, -0.7], "r²SCAN+rVV10": [-5.6, -3.0, -1.1], "optB88-vdW": [-5.3, -2.8, -1.0], "RPBE": [-5.7, -3.1, -1.2], "range": [0.7, 0.6, 0.5], "range_without_RPBE": [0.6, 0.5, 0.4]}}, "backward": {"rev-vdW-DF2_zero_point_change_to_the_top_eV": -0.02, "rev-vdW-DF2_prefactor_over_the_top_at_300_°C_per_s": "2.3e+12", "log10_rate_constant_per_s": {"rev-vdW-DF2": [7.9, 8.7, 9.2], "r²SCAN+rVV10": [7.2, 8.1, 8.8], "optB88-vdW": [7.7, 8.6, 9.2], "RPBE": [5.8, 7.0, 7.8], "range": [2.1, 1.7, 1.4], "range_without_RPBE": [0.7, 0.6, 0.4]}}}, "in_rev-vdW-DF2": {"apart": {"H2*": "no bond to the slab", "Br*": "Br to 1 Si and 1 Ti", "HBr*": "no bond to the slab", "H*": "H to 1 Si"}, "along_the_path": {"before": {"eV_against_the_top_on_the_structures_mesh": -1.41, "parting_H1–H2_Å": 0.75, "forming_H1–Br3_Å": 3.93, "bonded": "Br to 1 Si and 1 Ti"}, "top": {"eV_against_the_top_on_the_structures_mesh": 0.0, "parting_H1–H2_Å": 0.88, "forming_H1–Br3_Å": 1.86, "bonded": "H to 1 Si; Br to 1 Ti"}, "after": {"eV_against_the_top_on_the_structures_mesh": -0.32, "parting_H1–H2_Å": 2.02, "forming_H1–Br3_Å": 1.44, "bonded": "H to 1 Si"}}, "at_the_top": {"bonds_to_the_slab_Å": {"H2–Si(s)": [1.75], "Br3–Ti(s)": [2.71]}, "own_bonds_Å": {"H1–H2": 0.88, "H1–Br3": 1.86}, "bader_charge_e": -0.62, "bader_charges_e": {"H1": 0.19, "H2": -0.32, "Br3": -0.49}, "work_function_eV": {"clean": 4.95, "with_it": 5.0}, "d_band_centre_of_the_bonded_atoms_when_clean_eV": 1.01, "largest_move_of_a_slab_atom_Å": 0.32, "wavenumbers_cm-1": "251i 28 85 148 185 653 720 1184 2330", "structure_Å": "H1 0.00 0.00 1.62; H2 -0.52 -0.63 1.28; Br3 1.17 1.42 1.84; Si(s) -0.47 -0.50 -0.47; Ti(s) 1.36 1.61 -0.85"}}, "run_times": ["a search for a fragment's poses with the learned potential PET-MAD (92 atoms): 116 s on 16 vCPUs (Intel Xeon).", "a search for a step's saddles with the learned potential PET-MAD (93 atoms): 1,020 s on 16 vCPUs (AMD EPYC).", "rev-vdW-DF2 search for a saddle and its ends in our DFT code, with the learned potential PET-MAD choosing the steps, 2 runs (93 atoms): 553 to 2,812 s each on 16 vCPUs (AMD EPYC, Intel Xeon).", "rev-vdW-DF2 relaxation of a slab in our DFT code (90 atoms): 52 s on 16 vCPUs (Intel Xeon).", "rev-vdW-DF2 single point on a slab in our DFT code, with a search for lower electronic states, 3 runs (90 to 93 atoms): 22 to 655 s each on 16 vCPUs (AMD EPYC, Intel Xeon).", "r²SCAN+rVV10 single point on a slab in our DFT code, with a search for lower electronic states, 2 runs (90 to 93 atoms): 124 to 311 s each on 16 vCPUs (AMD EPYC, Intel Xeon).", "optB88-vdW single point on a slab in our DFT code, with a search for lower electronic states, 2 runs (90 to 93 atoms): 68 to 170 s each on 16 vCPUs (Intel Xeon).", "RPBE single point on a slab in our DFT code, with a search for lower electronic states, 2 runs (90 to 93 atoms): 35 to 38 s each on 16 vCPUs (AMD EPYC).", "searches for saddles and their ends with a learned potential, and not DFT (93 atoms): 22 s on one shared H100.", "rev-vdW-DF2 force constants of an adsorbate by finite differences in our DFT code (93 atoms): 245 s on 16 vCPUs (AMD EPYC)."]}